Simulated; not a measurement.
{"formula": "Sr2MgMoO6", "space_group": "Fm-3m", "property": "spin–orbit splittings at the band edges", "method": {"name": "r²SCAN with spin–orbit coupling", "program": "dft", "known_error": "In our tests on 11 semiconductors with no atom heavier than tellurium, r²SCAN's split-off energies were typically 5% under the measured ones (in Carrier and Wei, arXiv:cond-mat/0403409), while its gaps are usually too narrow, and its spin splittings have had only one test against measurement (Sakano et al., arXiv:1205.3005)."}, "notes": ["The bands, and so the gap, were made self-consistent with spin–orbit coupling, with no atom moved.", "The crystal has an inversion, which with time reversal keeps every level twofold, so no band's spins are split.", "The remaining notes are on the crystal's structure and ground state.", "A measured crystal that otherwise matches it is reported with a distortion to a lower symmetry, which the calculated one lacks.", "The gap in r²SCAN is typically 20 to 30% too narrow, by our tests."], "structure": {"cell": {"a": 7.897}, "sites": [["Sr", "8c", 0.25, 0.25, 0.25], ["Mg", "4a", 0, 0, 0], ["Mo", "4b", 0.5, 0.5, 0.5], ["O", "24e", 0.2582, 0, 0]], "relaxed_in": "r²SCAN", "starting_structure": "a calculated one from the Materials Project"}, "values": {"r²SCAN_gap_without_the_coupling_eV": 2.42, "r²SCAN_gap_with_the_coupling_eV": 2.42, "valence_top_at": "Γ", "conduction_bottom_at": "X", "valence_split_off_energy_eV": 0.018, "valence_spin_splitting_meV": 0, "valence_spin_splitting_coefficient_α_eV_Å": 0, "conduction_spin_splitting_meV": 0, "conduction_spin_splitting_coefficient_α_eV_Å": 0}, "measured": ["Measured on Sr2MgMoO6 (I4/m): band gap 2.7 eV (powder, diffuse reflectance)."], "ground_state": {"method": "r²SCAN", "program": "dft", "energy_above_hull_meV_per_atom": 5, "magnetic_order": "none"}, "notes_on_the_results": {"notes": ["Without the coupling, the valence edge at Γ is a threefold level. With it, the edge there is fourfold, counting spins, and a twofold level lies 18 meV lower, which is the split-off energy.", "Without the coupling, the conduction edge isn't a threefold level that lies clear of the other bands, so it gets no split-off energy.", "The remaining notes are on the crystal's structure and ground state.", "The crystal lies 5 meV per atom above another structure of this formula, in space group I4/m."]}, "run_times": {"this_property": ["r²SCAN+SOC single point with band energies (10 atoms, 4×4×4 k-mesh, with a search for the band edges over many further k-points): 6 s on 16 vCPUs (AMD EPYC)."]}}